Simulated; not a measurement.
{"material": "amorphous Sb₃₈S₆₂", "family": "infrared chalcogenide glasses", "design": {"base": "S", "second": "Sb", "second_percent": 38, "third": null, "third_percent": 0, "fourth": null, "fourth_percent": 0}, "nominal_atomic_percent": {"S": 62.0, "Sb": 38.0}, "method": "One cell of this glass. A learned potential (a NEP) made a melt of about 100 atoms at 1400 K. The DFT code then cooled it on r²SCAN+rVV10's own forces, from 1200 to 300 K at 14 K/ps under 0.3 GPa, at Γ, with large-core PAW datasets, a cutoff of 300 eV, a smearing of 0.15 eV, steps of 7 fs and a loose convergence of the electrons. It then relaxed the atoms and the volume at 0 K, with its usual datasets. One cell's values scatter about the glass's. The load was chosen to bring six trial glasses near their measured densities when a learned potential cooled them. So fast a quench leaves more disorder than a real glass has, and the composition may really crystallise or unmix. The DFT code calculated the cells in r²SCAN+rVV10 at Γ, without spin. A cell counts as relaxed if no force is over 0.15 eV/Å. A learned potential proposes how the ions follow a strain or a field, and directions in which it slides are pinned. That can leave one cell's modulus a fifth too high. The moduli are Voigt's averages, an upper bound. Neighbours are counted within 0.4 Å of the sum of their covalent radii but not across four-membered rings, and their means are over the atoms. The mean bond length averages each kind of bond's median. The formation energy is from the elements' crystals, in the same build and at the same cutoff but on their own k-meshes, with no correction. The electrons' responses are plain r²SCAN's. ε∞ and the Born charges are by perturbation theory, on a shifted 2×2×2 mesh. The spectrum is the DFT code's, of independent electrons on a 2×2×2 mesh, with the empty bands raised by HSE06's shift. Tauc's line is fitted where α is 100,000 to 400,000 per cm. The index is at 1550 nm, from that spectrum alone. The index leaves out the defects' absorption, below the Tauc gap or under 0.25 eV in r²SCAN. From that cut up to the foot of the range of Tauc's fit, or to 0.2 eV above the cut if that is higher, ε₂ is capped by a curve of Tauc's form, (1 − cut/E)², which is scaled to meet the spectrum there, so that ε₂ falls to zero with no step. That shape is a choice. The cut, and the share of ε₂ that the cap keeps, are the whole glass's. A nearly gapless cell's index can be a fifth from the others'. In plain r²SCAN this cell's gap is 1.60 eV at Γ, but 1.51 eV on the spectrum's mesh, so a gap at Γ overstates its band gap.", "check_against_measurements": "None of these values has been checked against measurements.", "atoms_in_the_cell": {"S": 62, "Sb": 38}, "density_g_per_cm3": 3.894, "youngs_modulus_gpa": null, "mean_coordination": 2.38, "mean_bond_length_angstrom": 2.47, "formation_energy_ev_per_atom": -0.198, "static_dielectric_constant": 16.773, "refractive_index": 2.673, "tauc_gap_ev": 1.942, "bulk_modulus_gpa": null, "shear_modulus_gpa": null, "electronic_dielectric_constant": 7.499, "hse06_gap_between_levels_at_gamma_ev": 2.017, "failures": [], "structure_relaxed_by_dft": {"cubic_cell_side_angstrom": 14.13, "positions_angstrom": {"S": [[3.594, 13.425, 13.157], [5.507, 14.031, 7.174], [10.162, 6.265, 6.559], [13.858, 10.836, 7.049], [10.171, 2.356, 0.656], [2.692, 7.527, 12.7], [6.961, 3.513, 13.95], [12.993, 3.63, 4.404], [9.212, 10.584, 9.423], [6.433, 5.882, 2.132], [13.493, 7.112, 6.661], [0.039, 6.267, 0.838], [9.706, 4.387, 9.592], [11.941, 10.521, 11.641], [2.274, 12.122, 9.859], [2.708, 1.841, 5.857], [10.317, 6.567, 0.627], [7.741, 8.858, 6.855], [7.088, 12.171, 12.708], [8.241, 2.157, 6.818], [12.22, 6.972, 3.443], [0.875, 12.073, 1.515], [2.083, 0.732, 2.134], [5.632, 8.944, 3.664], [5.918, 5.464, 7.899], [14.093, 13.782, 4.797], [10.493, 1.145, 4.311], [9.421, 7.484, 11.622], [8.001, 13.972, 9.628], [11.325, 12.413, 3.111], [8.234, 3.262, 10.495], [12.27, 5.356, 12.078], [1.244, 10.404, 10.264], [13.944, 1.435, 10.529], [2.745, 4.316, 0.889], [11.921, 13.655, 13.604], [4.589, 12.906, 3.991], [3.832, 5.737, 4.384], [3.941, 4.158, 11.835], [4.731, 2.476, 2.904], [11.92, 12.97, 9.169], [5.837, 7.073, 11.148], [4.322, 10.421, 6.416], [5.935, 1.389, 11.619], [8.642, 12.512, 6.27], [10.832, 7.223, 8.259], [6.139, 9.039, 0.219], [4.132, 8.468, 6.952], [2.265, 5.734, 7.516], [6.739, 0.404, 1.125], [9.88, 10.182, 0.291], [10.998, 9.81, 5.728], [4.685, 10.319, 11.211], [3.175, 1.059, 9.758], [14.072, 7.643, 9.82], [1.431, 8.496, 4.2], [13.707, 10.848, 0.486], [7.73, 11.356, 2.729], [9.556, 4.51, 3.732], [13.776, 2.601, 0.361], [4.374, 2.932, 6.304], [12.693, 1.589, 7.174]], "Sb": [[1.078, 9.054, 8.073], [3.695, 10.565, 3.987], [9.36, 8.138, 5.115], [12.418, 7.319, 13.598], [6.901, 9.668, 12.08], [6.845, 1.95, 8.838], [9.828, 5.295, 12.625], [9.482, 12.38, 1.334], [5.491, 12.505, 0.393], [13.823, 0.042, 2.34], [11.661, 4.692, 2.474], [3.67, 8.203, 10.545], [11.74, 1.251, 9.409], [8.137, 9.133, 1.727], [0.46, 10.788, 4.671], [4.706, 2.464, 13.523], [4.385, 7.145, 2.402], [1.126, 0.047, 8.922], [0.224, 6.316, 4.48], [6.069, 7.244, 5.968], [10.816, 3.291, 5.553], [3.938, 4.184, 8.454], [8.708, 6.709, 9.36], [2.332, 2.97, 3.063], [11.955, 10.048, 3.468], [0.847, 4.519, 13.429], [5.861, 4.34, 4.034], [11.77, 13.771, 5.781], [11.885, 1.968, 13.076], [3.41, 13.516, 6.051], [4.683, 13.461, 10.969], [13.574, 12.134, 12.489], [8.134, 1.413, 13.425], [10.3, 12.202, 10.894], [4.669, 6.104, 13.123], [7.343, 0.28, 5.453], [14.118, 5.602, 8.482], [7.401, 11.937, 8.333]]}}, "notes_on_the_results": {"why_null": "Values of youngs_modulus_gpa, bulk_modulus_gpa and shear_modulus_gpa that aren't known to be sound are left out."}, "run_times": ["melt and quench on a learned NEP in LAMMPS, and an anneal on PET-MAD-S 1.6, of which only 4 hot melts are used here, 6 runs (100 atoms): 754 to 1,293 s each on 4 vCPUs (AMD EPYC, Intel Xeon).", "r²SCAN+rVV10 dynamics in the DFT code, for one of a quench's four stages, 16 runs (100 atoms): 194 to 413 s each on one H200.", "r²SCAN+rVV10 relaxation, 4 runs (100 atoms): 62 to 109 s each on 8 vCPUs (AMD EPYC).", "r²SCAN+rVV10 elastic constants in the DFT code, with the ions' moves proposed by the learned potential PET-MAD-S 1.6, 4 runs (100 atoms): 120 to 352 s each on 16 vCPUs (AMD EPYC, Intel Xeon).", "r²SCAN optical spectrum and HSE06 levels in the DFT code, 4 runs (100 atoms): 75 to 288 s each on 16 vCPUs (AMD EPYC, Intel Xeon).", "r²SCAN response to a field in the DFT code, 4 runs (100 atoms): 200 to 655 s each on 16 vCPUs (AMD EPYC, Intel Xeon).", "r²SCAN+rVV10 force constants in the DFT code, along moves proposed by the learned potential PET-MAD-S 1.6, 4 runs (100 atoms): 98 to 338 s each on 16 vCPUs (AMD EPYC, Intel Xeon)."]}